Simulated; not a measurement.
{"material": "amorphous SiO₂/largely crystalline HfO₂ with an oxide layer of 75% Ti and 25% In", "family": "dipole layers between amorphous silica and largely crystalline hafnia", "design": {"dopant": "In", "codopant": "Ti", "share": 75}, "added_cations_1e14_per_cm2": {"In": 1.81, "Ti": 5.44}, "method": "Learned potentials made this structure. NEP89 quenched the two films, and PET-MAD relaxed them, and then, with every mass set to 25 u, melted the middle of the stack at 5000 K, held it at 3200 K for 4.5 ps, cooled it to 1400 K in 9 ps and then to 100 K, and relaxed it. r²SCAN at 500 eV (PAW, Γ point, dipole correction) then relaxed it for up to 12 steps, towards 0.12 eV/Å. Atoms tagged 0 stayed where the potentials put them, and those tagged 2 moved as one body. The undoped stacks' and crystalline oxides' values were calculated beforehand in the DFT code, with the same PAW files. A threshold shift is the vacuum step of a blank, which is the same stack with a layer of HfO₂, less this stack's.", "check_against_measurements": "This method missed its check: for six elements, differences between mean shifts were 0.32 V off, where 0.25 was allowed and predicting no change gives 0.44. That supports a large change's direction, and not its size. The other quantities are unchecked. No measured shift was compared for In. Measured with Ti alone, in other stacks: about +0.25 V for 1 nm of its oxide (Maeng et al., Applied Physics Letters 96, 082905, 2010).", "limits": "There is no silicon channel, gate metal or fixed charge, and the layer was put at the interface by hand. The potentials have no explicit long-range electrostatics. PET-MAD's energies favour large dipoles more than r²SCAN's do, so it probably exaggerates differences between layers. The slab's free faces can set its gap. The melt's height is fixed by an assumed volume for each oxide, which the added thickness mostly repeats.", "note": "This is one small glass. Its step scatters from glass to glass by 0.6 to 1.2 V, depending on the layer, so only the mean of many is a prediction. A state's shares are as the DFT code divides it among the atoms, and another division would give other shares.", "zero_of_the_shifts": "The blank only adds HfO₂ to HfO₂, which should shift nothing, yet its vacuum step lies 0.26 ± 0.05 V from that of the stack with no layer, for an unknown cause. So the zero of these shifts is unsure by about that much, and those from the blank were mostly more negative than the measured ones. This layer's mean shift is negative from the blank and positive from the stack with no layer, so the calculation doesn't show which way it moves a threshold.", "threshold_shift_of_all_cells_V": {"mean": -0.133, "standard_error": 0.06, "cells": 127, "mean_from_the_stack_with_no_layer": 0.128}, "r2SCAN": {"vacuum_step_hafnia_less_silica_eV": -1.222, "slab_gap_eV": 3.074, "highest_filled_state_shares": {"O": 0.93, "Si": 0.0, "Hf": 0.03, "Ti": 0.02, "In": 0.01}, "lowest_empty_state_shares": {"O": 0.24, "Si": 0.0, "Hf": 0.03, "Ti": 0.63, "In": 0.09}, "threshold_shift_V": -0.777, "largest_force_left_eV_per_angstrom": 0.113, "dopants": {"In": {"effective_coordination_number": 3.49, "oxygen_bond_angstrom": 2.058, "share_of_its_oxygens_on_Si": 0.0, "share_of_its_oxygens_on_Hf": 0.57}, "Ti": {"effective_coordination_number": 4.46, "oxygen_bond_angstrom": 1.879, "share_of_its_oxygens_on_Si": 0.17, "share_of_its_oxygens_on_Hf": 0.61}}, "Si_O_Si_bridges": 46, "oxygens_on_one_Si": 4, "O_O_bonds": 0}, "HSE06_on_that_structure": {"vacuum_step_hafnia_less_silica_eV": -1.298, "slab_gap_eV": 4.271}, "structure_from_the_learned_potentials": {"cell_angstrom": [10.5, 10.5, 29.0], "elements": "O O O O Si O O Si O O O Si O O Si O O Si O O O O O O O O O O Si O Si O Si O O Si O Si O O O O Si O Si O O Si O O Si Si Si O O Si O O O O O Si Si O Si Si O Si Si Si O O O O O O O O O O O Hf Hf O Hf Hf O O O O O O O O O O O O O Hf O Hf O Hf O O O Hf O O O O Hf O O O O O Hf O Hf O Hf Hf Hf Hf Hf Hf Hf Hf O O O Hf Hf O O Hf O O O Hf O Hf O Ti Ti Ti Ti O O Ti Ti O O O O O O O O O O In O O In", "tags": "10111101010011110011001101001001100010001001010101010111000000010100100111211111222121211122212122222212121112221111221211211111212212222222111211111111111111111111111", "positions_angstrom": [[0.861, 1.744, 9.946], [8.316, 8.392, 5.417], [7.617, 0.275, 15.378], [1.23, 7.942, 14.358], [0.568, 3.08, 10.771], [8.578, 4.794, 12.407], [6.318, 6.711, 5.239], [3.552, 2.772, 11.278], [1.421, 1.264, 5.493], [4.003, 1.618, 10.158], [6.534, 1.057, 5.918], [5.37, 5.598, 5.93], [4.423, 9.44, 10.321], [4.392, 5.05, 9.44], [8.645, 8.749, 11.361], [10.404, 2.922, 12.254], [9.181, 1.003, 5.559], [1.27, 0.757, 8.79], [8.207, 10.147, 12.037], [8.019, 2.278, 11.47], [0.269, 9.429, 5.694], [5.67, 9.144, 5.726], [8.047, 7.433, 12.104], [3.315, 7.44, 9.077], [2.613, 5.385, 7.534], [6.594, 5.516, 10.932], [7.86, 4.992, 8.095], [8.038, 2.604, 7.276], [5.014, 5.336, 10.9], [3.978, 0.631, 5.694], [2.709, 4.539, 6.15], [8.983, 6.112, 10.087], [3.664, 8.02, 10.555], [3.137, 3.019, 6.447], [5.168, 0.045, 7.991], [8.206, 8.943, 8.318], [1.339, 9.824, 9.559], [0.126, 0.5, 6.076], [1.202, 4.577, 5.557], [2.591, 0.856, 7.863], [2.134, 3.572, 10.955], [9.595, 8.329, 7.739], [6.825, 8.054, 6.0], [4.411, 6.801, 11.375], [2.78, 1.459, 6.362], [4.627, 8.898, 18.148], [8.992, 4.563, 5.755], [8.06, 5.956, 11.422], [10.44, 6.802, 5.765], [4.663, 3.917, 11.599], [10.389, 5.257, 6.238], [1.126, 9.335, 11.097], [3.793, 6.082, 8.374], [10.233, 8.574, 11.301], [9.913, 3.805, 9.889], [7.203, 0.887, 11.648], [3.939, 5.173, 5.262], [8.042, 10.459, 7.752], [7.034, 8.044, 7.629], [0.086, 0.824, 7.689], [4.993, 6.322, 7.331], [9.786, 8.22, 6.124], [7.77, 4.099, 6.745], [8.033, 8.838, 9.878], [9.235, 4.966, 8.964], [4.945, 0.328, 9.621], [6.305, 4.276, 6.087], [5.329, 0.082, 6.368], [8.805, 3.193, 12.582], [7.97, 1.132, 6.64], [10.423, 5.112, 7.872], [2.319, 8.28, 11.403], [3.241, 7.266, 16.159], [10.112, 5.378, 17.988], [5.775, 7.074, 23.707], [9.884, 0.047, 20.176], [4.708, 3.585, 20.109], [4.663, 5.316, 18.148], [10.289, 0.981, 18.001], [7.251, 0.103, 20.032], [8.538, 1.822, 21.945], [1.818, 8.819, 23.333], [4.404, 0.071, 22.234], [2.759, 3.639, 16.38], [9.652, 3.572, 22.234], [6.092, 5.354, 19.576], [5.816, 5.317, 21.751], [9.897, 3.466, 19.934], [1.732, 1.95, 14.735], [5.181, 2.472, 15.083], [8.217, 7.068, 23.759], [2.966, 0.07, 23.758], [3.289, 5.321, 21.946], [4.7, 7.097, 20.043], [0.525, 7.072, 23.705], [7.209, 3.589, 19.8], [5.775, 3.57, 23.709], [0.568, 8.818, 21.748], [2.966, 3.57, 23.761], [1.817, 5.32, 23.333], [8.217, 0.07, 23.758], [7.07, 8.819, 23.335], [1.966, 0.03, 19.873], [1.818, 1.818, 23.334], [3.48, 4.688, 13.962], [0.566, 5.321, 21.747], [2.0, 7.108, 19.799], [0.783, 1.754, 19.669], [2.111, 1.913, 18.161], [3.289, 1.822, 21.945], [8.54, 8.82, 21.944], [8.537, 5.321, 21.943], [8.691, 3.608, 18.311], [4.727, 0.088, 20.106], [0.374, 10.234, 15.711], [1.169, 0.086, 12.114], [8.216, 3.572, 23.761], [5.816, 1.812, 21.751], [3.452, 7.103, 18.262], [0.565, 1.811, 21.749], [2.177, 8.976, 15.738], [4.678, 1.846, 18.207], [7.068, 1.818, 23.335], [6.057, 8.867, 19.604], [3.426, 0.111, 18.442], [0.782, 8.805, 19.59], [3.441, 3.595, 18.456], [0.854, 5.42, 19.673], [4.403, 3.571, 22.238], [6.13, 1.844, 19.646], [2.966, 7.07, 23.759], [5.817, 8.818, 21.751], [8.631, 7.412, 16.21], [9.654, 0.071, 22.232], [7.069, 5.32, 23.336], [3.289, 8.82, 21.944], [0.526, 3.572, 23.703], [4.404, 7.072, 22.234], [5.776, 0.071, 23.707], [0.525, 0.07, 23.705], [8.213, 2.734, 14.022], [8.658, 7.094, 18.152], [9.864, 8.892, 18.165], [9.654, 7.071, 22.232], [2.134, 5.366, 18.017], [6.798, 1.636, 14.561], [1.059, 1.328, 16.526], [3.492, 3.108, 14.75], [2.23, 0.722, 13.426], [7.778, 1.735, 18.179], [7.181, 7.128, 19.619], [8.61, 0.027, 18.712], [0.936, 4.554, 16.644], [9.938, 7.04, 20.032], [1.944, 3.632, 19.878], [2.091, 8.796, 17.934], [3.108, 9.921, 14.15], [7.49, 9.154, 18.058], [0.706, 5.224, 15.11], [10.378, 3.07, 16.795], [3.388, 2.024, 12.735], [7.563, 5.241, 17.993], [2.72, 0.342, 16.522], [2.348, 6.289, 14.399], [6.397, 0.631, 10.272], [6.244, 1.035, 12.942], [8.973, 9.318, 15.839]]}, "structure_after_r2SCAN": {"cell_angstrom": [10.5, 10.5, 29.0], "elements": "O O O O Si O O Si O O O Si O O Si O O Si O O O O O O O O O O Si O Si O Si O O Si O Si O O O O Si O Si O O Si O O Si Si Si O O Si O O O O O Si Si O Si Si O Si Si Si O O O O O O O O O O O Hf Hf O Hf Hf O O O O O O O O O O O O O Hf O Hf O Hf O O O Hf O O O O Hf O O O O O Hf O Hf O Hf Hf Hf Hf Hf Hf Hf Hf O O O Hf Hf O O Hf O O O Hf O Hf O Ti Ti Ti Ti O O Ti Ti O O O O O O O O O O In O O In", "tags": "10111101010011110011001101001001100010001001010101010111000000010100100111211111222121211122212122222212121112221111221211211111212212222222111211111111111111111111111", "positions_angstrom": [[0.859, 1.772, 9.919], [8.316, 8.392, 5.417], [7.649, 0.438, 15.429], [1.33, 8.127, 14.475], [0.593, 3.094, 10.765], [8.633, 4.83, 12.374], [6.318, 6.711, 5.239], [3.574, 2.791, 11.283], [1.421, 1.264, 5.493], [4.014, 1.627, 10.173], [6.534, 1.057, 5.918], [5.37, 5.598, 5.93], [4.435, 9.449, 10.312], [4.408, 5.063, 9.443], [8.66, 8.791, 11.373], [10.433, 2.926, 12.251], [9.181, 1.003, 5.559], [1.27, 0.757, 8.79], [8.196, 10.183, 12.04], [8.046, 2.308, 11.438], [0.269, 9.429, 5.694], [5.67, 9.144, 5.726], [8.067, 7.462, 12.097], [3.312, 7.441, 9.08], [2.613, 5.385, 7.534], [6.612, 5.538, 10.942], [7.86, 4.992, 8.095], [8.038, 2.604, 7.276], [5.031, 5.359, 10.902], [3.978, 0.631, 5.694], [2.709, 4.539, 6.15], [8.983, 6.141, 10.057], [3.668, 8.035, 10.551], [3.137, 3.019, 6.447], [5.168, 0.045, 7.991], [8.206, 8.943, 8.318], [1.353, 9.852, 9.596], [0.126, 0.5, 6.076], [1.202, 4.577, 5.557], [2.591, 0.856, 7.863], [2.158, 3.584, 10.939], [9.595, 8.329, 7.739], [6.825, 8.054, 6.0], [4.428, 6.823, 11.366], [2.78, 1.459, 6.362], [4.775, 9.104, 18.252], [8.992, 4.563, 5.755], [8.081, 5.992, 11.405], [10.44, 6.802, 5.765], [4.684, 3.937, 11.599], [10.389, 5.257, 6.238], [1.159, 9.387, 11.147], [3.793, 6.082, 8.374], [10.253, 8.648, 11.358], [9.929, 3.836, 9.911], [7.21, 0.931, 11.643], [3.939, 5.173, 5.262], [8.042, 10.459, 7.752], [7.034, 8.044, 7.629], [0.086, 0.824, 7.689], [4.993, 6.322, 7.331], [9.786, 8.22, 6.124], [7.77, 4.099, 6.745], [8.069, 8.858, 9.881], [9.235, 4.966, 8.964], [4.954, 0.339, 9.622], [6.305, 4.276, 6.087], [5.329, 0.082, 6.368], [8.835, 3.228, 12.543], [7.97, 1.132, 6.64], [10.423, 5.112, 7.872], [2.339, 8.305, 11.424], [3.369, 7.461, 16.253], [10.268, 5.574, 18.104], [5.973, 7.285, 23.818], [10.08, 0.267, 20.29], [4.894, 3.791, 20.202], [4.824, 5.523, 18.255], [10.452, 1.193, 18.119], [7.435, 0.305, 20.172], [8.735, 2.034, 22.056], [2.015, 9.031, 23.445], [4.602, 0.282, 22.345], [2.908, 3.835, 16.455], [9.849, 3.784, 22.345], [6.262, 5.561, 19.68], [6.014, 5.528, 21.862], [10.084, 3.676, 20.041], [1.817, 2.132, 14.823], [5.233, 2.615, 15.086], [8.415, 7.28, 23.871], [3.163, 0.282, 23.869], [3.486, 5.532, 22.057], [4.883, 7.31, 20.141], [0.722, 7.284, 23.817], [7.392, 3.798, 19.924], [5.973, 3.781, 23.82], [0.765, 9.03, 21.86], [3.163, 3.781, 23.872], [2.015, 5.531, 23.444], [8.414, 0.281, 23.869], [7.267, 9.03, 23.446], [2.148, 0.241, 19.967], [2.015, 2.029, 23.445], [3.524, 4.832, 13.971], [0.764, 5.532, 21.858], [2.183, 7.303, 19.911], [0.962, 1.967, 19.784], [2.268, 2.138, 18.254], [3.486, 2.033, 22.056], [8.737, 9.031, 22.056], [8.735, 5.533, 22.055], [8.855, 3.81, 18.431], [4.908, 0.306, 20.2], [0.468, 10.429, 15.814], [1.241, 0.144, 12.154], [8.414, 3.783, 23.872], [6.013, 2.023, 21.863], [3.611, 7.308, 18.368], [0.763, 2.023, 21.861], [2.276, 9.158, 15.848], [4.844, 2.052, 18.306], [7.266, 2.03, 23.447], [6.221, 9.079, 19.701], [3.594, 0.324, 18.54], [0.953, 9.011, 19.705], [3.611, 3.801, 18.551], [1.034, 5.616, 19.784], [4.6, 3.783, 22.349], [6.302, 2.054, 19.755], [3.163, 7.281, 23.87], [6.014, 9.029, 21.862], [8.809, 7.608, 16.345], [9.852, 0.282, 22.343], [7.266, 5.531, 23.447], [3.486, 9.032, 22.055], [0.723, 3.784, 23.814], [4.601, 7.284, 22.346], [5.973, 0.283, 23.818], [0.722, 0.282, 23.817], [8.241, 2.795, 13.986], [8.847, 7.263, 18.272], [10.003, 9.099, 18.316], [9.852, 7.282, 22.343], [2.292, 5.558, 18.115], [6.816, 1.742, 14.547], [1.18, 1.517, 16.64], [3.548, 3.264, 14.795], [2.237, 0.854, 13.506], [7.939, 1.94, 18.307], [7.357, 7.349, 19.705], [8.769, 0.234, 18.846], [1.092, 4.744, 16.748], [10.123, 7.239, 20.14], [2.14, 3.842, 19.996], [2.231, 8.98, 18.043], [3.178, 10.111, 14.248], [7.62, 9.416, 18.139], [0.864, 5.404, 15.208], [10.519, 3.274, 16.909], [3.404, 2.098, 12.761], [7.721, 5.432, 18.107], [2.82, 0.525, 16.63], [2.49, 6.482, 14.495], [6.406, 0.652, 10.269], [6.257, 1.111, 12.937], [9.032, 9.535, 15.96]]}, "run_times": ["melt and quench of 2 cells with the learned potential PET-MAD, 64 runs (167 atoms): 2,274 to 6,223 s each on 4 vCPUs (AMD EPYC, Intel Xeon).", "r²SCAN relaxation, 128 runs (167 atoms): 106 to 886 s each on 16 vCPUs (AMD EPYC, Intel Xeon).", "HSE06 single point, 4 runs (167 atoms): 436 to 831 s each on 16 vCPUs (AMD EPYC, Intel Xeon)."]}